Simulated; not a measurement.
{"formula": "LaOsSi3", "space_group": "I4mm", "property": "electron–phonon coupling and superconductivity", "method": {"name": "Harmonic phonons and their coupling to the electrons by linear response in r²SCAN, without spin–orbit coupling, and then the isotropic Eliashberg equations, with an assumed μ* of 0.13, the conventional value (arXiv:cond-mat/9604124), which we take at the phonons' root mean square energy", "program": "dft", "known_error": "In our tests on 39 superconductors it gave 0.3 to 5.5 times the measured transition temperature, and typically 1.3 times, on 20 its λ was typically 1.5 times the value inferred from experiment, and a few metals that hardly superconduct, or don't, got transitions of up to 12 K."}, "notes": ["The mesh of phonons stands for a supercell 12 Å wide. The electrons' smearing of 0.4 eV, with which the phonons were calculated, can hide a weak charge-density wave. For the sums over the Fermi surface, the phonons and their coupling were interpolated onto a much denser mesh.", "Spin–orbit coupling is left out, which may matter with Os.", "Our own script gets the gap at 0 K, which is Δ and not 2Δ, from the isotropic transition by Mitrović's fit, the coherence length from that gap, and the penetration depth from λ and the plasma energy, as means over directions for a crystal without defects."], "caution": "Some of these results are doubtful; see the notes after them.", "structure": {"cell": {"a": 4.284, "c": 9.995}, "sites": [["La", "2a", 0, 0, 0], ["Os", "2a", 0, 0, 0.3427], ["Si", "2a", 0, 0, 0.5785], ["Si", "4b", 0, 0.5, 0.2379]], "relaxed_in": "r²SCAN", "starting_structure": "a calculated one from the Materials Project"}, "values": {"electron_phonon_coupling_lambda": 0.53, "lambda_by_the_element_that_moves": {"La": 0.12, "Os": 0.11, "Si": 0.3}, "three_lowest_branches_share_of_lambda_percent": 22, "most_strongly_coupled_share_of_the_zone_that_gives_half_of_lambda_percent": 41, "superconducting_temperature_K": 2.0, "superconducting_temperature_at_other_mu_star_K": {"0.10": 3.2, "0.16": 1.1}, "superconducting_temperature_anisotropic_K": 2.4, "superconducting_temperature_by_mcmillans_formula_K": 2.2, "superconducting_temperature_by_allen_and_dynes_formula_K": 2.3, "superconducting_gap_meV": 0.3, "gap_spread_percent": 46, "london_penetration_depth_nm": 59, "coherence_length_nm": 250, "sommerfeld_coefficient_with_phonon_enhancement_mJ_per_K2_per_mol_of_formula_units": 7.3, "states_of_both_spins_at_fermi_level_per_eV_per_atom": 0.41, "plasma_energy_eV": 4.1, "root_mean_square_fermi_speed_1e6_m_per_s": 0.54, "coupling_weighted_logarithmic_mean_phonon_energy_meV": 20, "coupling_weighted_root_mean_square_phonon_energy_meV": 25, "lambda_times_mean_square_phonon_energy_meV2": 330, "phonon_energy_below_which_half_of_lambda_lies_meV": 19, "highest_phonon_energy_meV": 53}, "ground_state": {"method": "r²SCAN", "program": "dft", "energy_above_hull_meV_per_atom": 3, "magnetic_order": "none"}, "notes_on_the_results": {"notes": ["The density of states is averaged over much less than 0.1 eV, and a mean over that range differs from it.", "The anisotropic transition temperature is from equations that let the gap vary over the Fermi surface, and follow the density of states away from the Fermi level. At a quarter of that temperature, the middle 90% of the states at the Fermi level have gaps of 0.28 to 0.44 meV, a spread of 46% of their mean.", "With an eighth of the points on the mesh for the Fermi surface, λ comes out within 1%, and the transition within 0.1 K. The full mesh's density of states is within 3% of the converged one. The phonons' own mesh wasn't refined. At q = (0.5, 0, 0.5) in the reciprocal axes of the cell that is given, where a distortion would double the primitive cell, the phonons are merely interpolated, so an instability there could be missed."]}, "run_times": {"this_property": ["r²SCAN single point, 2 runs (5 atoms): 4 s (128 k-points) and 7 s (972 k-points) on 4 vCPUs (AMD EPYC).", "r²SCAN relaxation (5 atoms, 400 k-points, 3 steps): 10 s on 4 vCPUs (Intel Xeon 6975P-C).", "r²SCAN DFPT electron–phonon coupling with its ground state, Boltzmann resistivity and Eliashberg equations (5 atoms, 432 k-points, 16-point q-mesh, 8,192-point fine k- and q-mesh): 34 min on 16 vCPUs (AMD EPYC).", "Together these used 9.1 vCPU-hours."]}}